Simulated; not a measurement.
{"formula": "K4TcO5", "space_group": "I4", "property": "Bader charges", "method": {"name": "r²SCAN, with Bader's analysis of the density", "program": "our DFT code", "known_error": "In our tests on over 100 crystals, our DFT code's and VASP's mean charges of an element differed by 0.01 e in the median, and by about 0.3 e at most, in perchlorates, where our DFT code's match a calculation with all the electrons."}, "notes": ["Sites are numbered by element in the order of the structure's list, and are given only where an element's atoms differ by 0.05 e or more.", "A Bader charge is not an oxidation state: in a salt it's usually smaller, and in an alloy it also counts how the atoms share the space.", "Our own script averages the atoms' charges, and gives any maximum of the density on a bond between two like atoms of a non-metal or metalloid to those atoms.", "The remaining notes are on the crystal's structure and ground state.", "r²SCAN can choose the wrong magnetic order, or give one to a crystal that really has none."], "caution": "The crystal's structure or ground state is in some doubt; see the notes after the results.", "structure": {"cell": {"a": 7.933, "c": 5.564}, "sites": [["K", "8c", 0.0975, 0.301, 0], ["Tc", "2a", 0, 0, 0.4458], ["O", "2a", 0, 0, 0.1309], ["O", "8c", 0.0729, 0.2193, 0.5327]], "relaxed_in": "r²SCAN", "starting_structure": "a calculated one from the Alexandria database"}, "values": {"mean_charges_e": {"K": 0.83, "Tc": 2.39, "O": -1.15}, "charges_of_unlike_sites_e": {"O1": -1.04, "O2": -1.17}, "mean_basin_volumes_Å3": {"K": 19.9, "Tc": 10.9, "O": 16.9}}, "ground_state": {"method": "r²SCAN", "program": "our DFT code", "energy_above_hull_meV_per_atom": 0, "magnetic_order": "ferromagnetic"}, "notes_on_the_results": {"notes": ["The remaining notes are on the crystal's structure and ground state.", "Without a U, the gap in r²SCAN of a compound with moments on an open d shell can be several times too narrow."]}, "run_times": {"this_property": ["Our DFT code, r²SCAN single point with Bader charges (10 atoms, 256 k-points, spin-polarised): 67 s on 4 vCPUs (Intel Xeon)."]}}